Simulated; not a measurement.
{"material": "amorphous SiO₂/largely crystalline HfO₂ with an oxide layer of 50% Ge and 50% Tl", "family": "dipole layers between amorphous silica and largely crystalline hafnia", "design": {"dopant": "Tl", "codopant": "Ge", "share": 50}, "added_cations_1e14_per_cm2": {"Ge": 3.63, "Tl": 3.63}, "method": "Learned potentials made this structure. NEP89 quenched the two films, and PET-MAD relaxed them, and then, with every mass set to 25 u, melted the middle of the stack at 5000 K, held it at 3200 K for 4.5 ps, cooled it to 1400 K in 9 ps and then to 100 K, and relaxed it. r²SCAN at 500 eV (PAW, Γ point, dipole correction) then relaxed it for up to 12 steps, towards 0.12 eV/Å. Atoms tagged 0 stayed where the potentials put them, and those tagged 2 moved as one body. The undoped stacks' and crystalline oxides' values were calculated beforehand in the DFT code, with the same PAW files. A threshold shift is the vacuum step of a blank, which is the same stack with a layer of HfO₂, less this stack's.", "check_against_measurements": "This method missed its check: for six elements, differences between mean shifts were 0.32 V off, where 0.25 was allowed and predicting no change gives 0.44. That supports a large change's direction, and not its size. The other quantities are unchecked. No measured shift was compared for Ge. No measured shift was compared for Tl.", "limits": "There is no silicon channel, gate metal or fixed charge, and the layer was put at the interface by hand. The potentials have no explicit long-range electrostatics. PET-MAD's energies favour large dipoles more than r²SCAN's do, so it probably exaggerates differences between layers. The slab's free faces can set its gap. The melt's height is fixed by an assumed volume for each oxide, which the added thickness mostly repeats.", "note": "This is one small glass. Its step scatters from glass to glass by 0.6 to 1.2 V, depending on the layer, so only the mean of many is a prediction. A state's shares are as the DFT code divides it among the atoms, and another division would give other shares.", "zero_of_the_shifts": "The blank only adds HfO₂ to HfO₂, which should shift nothing, yet its vacuum step lies 0.26 ± 0.05 V from that of the stack with no layer, for an unknown cause. So the zero of these shifts is unsure by about that much, and those from the blank were mostly more negative than the measured ones.", "threshold_shift_of_all_cells_V": {"mean": -0.809, "standard_error": 0.084, "cells": 128, "mean_from_the_stack_with_no_layer": -0.544}, "r2SCAN": {"vacuum_step_hafnia_less_silica_eV": -1.991, "slab_gap_eV": 3.355, "highest_filled_state_shares": {"O": 0.78, "Si": 0.04, "Hf": 0.0, "Tl": 0.18, "Ge": 0.0}, "lowest_empty_state_shares": {"O": 0.39, "Si": 0.0, "Hf": 0.61, "Tl": 0.0, "Ge": 0.0}, "threshold_shift_V": 1.195, "largest_force_left_eV_per_angstrom": 0.085, "dopants": {"Ge": {"effective_coordination_number": 4.36, "oxygen_bond_angstrom": 1.786, "share_of_its_oxygens_on_Si": 0.12, "share_of_its_oxygens_on_Hf": 0.69}, "Tl": {"effective_coordination_number": 2.29, "oxygen_bond_angstrom": 2.538, "share_of_its_oxygens_on_Si": 0.33, "share_of_its_oxygens_on_Hf": 0.44}}, "Si_O_Si_bridges": 46, "oxygens_on_one_Si": 4, "O_O_bonds": 0}, "structure_from_the_learned_potentials": {"cell_angstrom": [10.5, 10.5, 29.0], "elements": "O Si O O Si O O O Si O O O Si Si O O Si O O Si Si Si O O O O O O O Si Si O O Si O Si Si O Si O O O O O O O Si O O Si O Si O Si O Si O O O Si O O O Si O O Si Si O O O O O O Hf O O Hf O Hf O Hf O O Hf O O O O O O Hf O O Hf Hf O O Hf O Hf O O O O O O Hf Hf Hf O Hf O Hf Hf O Hf O O O O Hf O O O Hf Hf O O Hf O O O Hf O O Hf O O O Hf O O O Tl Ge O Tl Tl O O Tl O Ge O O O Ge Ge O O O", "tags": "111010011110011110000000011011011100110100001000111110100110100100001011222122221211212122112121111122112111112221121122112212211222121112221221111111111111111111", "positions_angstrom": [[0.855, 9.161, 11.787], [0.032, 10.444, 11.174], [5.979, 6.154, 9.078], [5.727, 4.44, 7.224], [4.154, 8.275, 11.5], [9.86, 3.636, 5.824], [4.069, 10.345, 7.563], [7.575, 7.991, 10.454], [1.003, 2.197, 12.717], [6.792, 3.739, 9.499], [5.538, 7.771, 12.146], [3.89, 1.062, 5.22], [5.192, 7.603, 6.008], [6.64, 1.051, 12.164], [0.875, 4.924, 9.911], [3.247, 5.734, 9.028], [1.654, 6.086, 9.133], [2.062, 2.992, 5.573], [9.553, 6.292, 5.982], [6.739, 4.906, 8.382], [4.602, 10.347, 6.018], [10.162, 10.208, 6.45], [0.714, 2.523, 7.761], [4.682, 3.587, 5.136], [3.867, 2.398, 7.479], [7.996, 7.749, 13.139], [2.463, 1.634, 12.231], [0.279, 1.008, 5.653], [8.756, 2.11, 8.837], [8.514, 8.701, 9.333], [3.622, 2.554, 5.859], [1.456, 7.489, 9.932], [5.102, 1.529, 11.893], [7.076, 8.345, 11.999], [6.201, 0.14, 6.185], [4.479, 6.776, 8.852], [1.374, 7.622, 11.547], [0.569, 1.135, 10.138], [4.22, 1.172, 8.505], [3.4, 1.14, 9.862], [7.399, 4.626, 5.248], [4.439, 8.884, 5.31], [8.222, 4.952, 7.695], [5.248, 6.187, 5.214], [5.872, 1.402, 8.882], [1.017, 6.368, 7.69], [5.783, 4.693, 5.632], [9.318, 7.638, 8.318], [0.53, 6.356, 12.11], [0.022, 4.948, 11.329], [3.8, 9.838, 11.734], [3.672, 0.918, 11.456], [1.116, 2.623, 14.283], [8.778, 4.847, 6.149], [6.883, 9.969, 12.134], [7.301, 9.563, 6.688], [8.658, 9.953, 5.909], [0.597, 3.59, 12.048], [2.887, 7.485, 12.138], [10.303, 7.266, 7.074], [7.508, 1.713, 10.983], [10.142, 0.188, 8.004], [4.367, 7.405, 7.379], [7.228, 2.162, 9.463], [7.586, 9.566, 8.291], [0.325, 8.695, 6.42], [10.347, 1.604, 8.772], [0.586, 2.57, 6.145], [8.97, 4.919, 11.17], [6.732, 8.081, 6.285], [9.354, 9.724, 10.322], [4.294, 7.986, 9.907], [8.75, 9.375, 21.849], [5.251, 6.652, 22.049], [1.751, 8.126, 23.434], [6.94, 4.847, 19.871], [3.492, 1.73, 23.858], [10.497, 0.29, 22.328], [5.244, 4.123, 21.852], [10.497, 5.539, 22.335], [8.758, 10.318, 18.152], [5.253, 8.125, 23.439], [3.553, 5.312, 20.246], [3.28, 7.896, 19.594], [6.998, 0.288, 22.335], [6.686, 6.985, 16.497], [6.996, 1.728, 23.863], [3.671, 10.387, 20.028], [0.001, 9.421, 23.801], [1.748, 6.652, 22.046], [6.366, 3.804, 15.327], [8.888, 3.98, 19.675], [1.747, 1.402, 22.042], [6.981, 10.444, 20.21], [8.745, 2.875, 23.439], [0.069, 6.778, 18.596], [1.85, 5.611, 18.349], [6.945, 1.07, 16.262], [6.963, 0.823, 18.207], [1.623, 0.428, 18.475], [1.745, 2.874, 23.436], [7.004, 9.422, 23.812], [8.831, 7.753, 18.177], [5.295, 7.063, 18.73], [3.5, 6.982, 23.858], [3.208, 2.78, 19.725], [5.418, 2.091, 18.681], [5.031, 3.873, 19.626], [10.212, 1.187, 18.417], [5.167, 8.28, 16.57], [10.497, 1.727, 23.859], [3.498, 5.539, 22.333], [8.75, 6.652, 22.047], [3.458, 1.235, 18.355], [1.769, 4.167, 19.782], [8.747, 1.405, 22.046], [1.686, 9.225, 19.631], [10.497, 7.97, 20.192], [3.503, 9.424, 23.81], [0.002, 6.979, 23.863], [2.639, 2.337, 16.817], [8.733, 9.093, 19.793], [5.256, 9.372, 21.853], [5.248, 1.401, 22.049], [8.324, 2.285, 18.816], [8.752, 8.126, 23.436], [6.998, 5.537, 22.337], [0.235, 2.943, 19.322], [10.498, 5.303, 20.235], [3.498, 0.288, 22.332], [6.988, 4.17, 23.813], [1.754, 9.373, 21.849], [6.026, 9.438, 18.082], [5.245, 2.876, 23.438], [4.637, 1.601, 14.725], [10.37, 0.038, 20.209], [5.286, 8.798, 19.859], [8.739, 4.124, 21.855], [7.002, 6.978, 23.864], [1.745, 4.123, 21.852], [7.256, 6.53, 18.38], [10.49, 4.17, 23.809], [3.494, 4.173, 23.81], [4.052, 10.351, 16.981], [9.15, 9.224, 14.642], [6.327, 2.124, 15.018], [7.153, 7.785, 20.096], [6.861, 4.884, 11.977], [3.964, 4.619, 15.361], [10.469, 1.427, 16.477], [8.935, 5.243, 18.146], [8.249, 5.414, 14.936], [1.143, 8.268, 17.97], [3.915, 0.087, 15.22], [4.493, 4.808, 18.0], [4.806, 9.148, 14.803], [3.597, 7.152, 16.824], [3.573, 6.393, 18.461], [1.483, 1.65, 15.675], [2.189, 0.186, 14.941], [7.185, 1.685, 13.545], [10.42, 0.941, 12.491]]}, "structure_after_r2SCAN": {"cell_angstrom": [10.5, 10.5, 29.0], "elements": "O Si O O Si O O O Si O O O Si Si O O Si O O Si Si Si O O O O O O O Si Si O O Si O Si Si O Si O O O O O O O Si O O Si O Si O Si O Si O O O Si O O O Si O O Si Si O O O O O O Hf O O Hf O Hf O Hf O O Hf O O O O O O Hf O O Hf Hf O O Hf O Hf O O O O O O Hf Hf Hf O Hf O Hf Hf O Hf O O O O Hf O O O Hf Hf O O Hf O O O Hf O O Hf O O O Hf O O O Tl Ge O Tl Tl O O Tl O Ge O O O Ge Ge O O O", "tags": "111010011110011110000000011011011100110100001000111110100110100100001011222122221211212122112121111122112111112221121122112212211222121112221221111111111111111111", "positions_angstrom": [[0.857, 9.156, 11.771], [0.024, 10.428, 11.157], [5.975, 6.148, 9.08], [5.727, 4.44, 7.224], [4.151, 8.256, 11.487], [9.86, 3.636, 5.824], [4.069, 10.345, 7.563], [7.584, 7.941, 10.43], [0.979, 2.126, 12.778], [6.799, 3.744, 9.503], [5.531, 7.722, 12.121], [3.89, 1.062, 5.22], [5.192, 7.603, 6.008], [6.583, 1.015, 12.175], [0.9, 4.902, 9.952], [3.247, 5.732, 9.034], [1.649, 6.072, 9.139], [2.062, 2.992, 5.573], [9.553, 6.292, 5.982], [6.739, 4.906, 8.382], [4.602, 10.347, 6.018], [10.162, 10.208, 6.45], [0.714, 2.523, 7.761], [4.682, 3.587, 5.136], [3.867, 2.398, 7.479], [7.973, 7.791, 13.128], [2.426, 1.55, 12.282], [0.279, 1.008, 5.653], [8.752, 2.088, 8.886], [8.508, 8.69, 9.324], [3.622, 2.554, 5.859], [1.436, 7.471, 9.938], [5.057, 1.54, 11.946], [7.056, 8.318, 11.957], [6.201, 0.14, 6.185], [4.479, 6.776, 8.852], [1.368, 7.61, 11.55], [0.576, 1.114, 10.13], [4.22, 1.172, 8.505], [3.409, 1.148, 9.876], [7.399, 4.626, 5.248], [4.439, 8.884, 5.31], [8.222, 4.952, 7.695], [5.248, 6.187, 5.214], [5.872, 1.401, 8.906], [1.017, 6.368, 7.69], [5.783, 4.693, 5.632], [9.318, 7.638, 8.318], [0.54, 6.34, 12.128], [0.083, 4.9, 11.392], [3.817, 9.818, 11.733], [3.651, 0.897, 11.471], [1.024, 2.399, 14.39], [8.778, 4.847, 6.149], [6.814, 9.943, 11.999], [7.301, 9.563, 6.688], [8.658, 9.953, 5.909], [0.7, 3.582, 12.166], [2.885, 7.472, 12.129], [10.303, 7.266, 7.074], [7.456, 1.776, 11.054], [10.142, 0.188, 8.004], [4.367, 7.405, 7.379], [7.22, 2.162, 9.498], [7.586, 9.566, 8.291], [0.325, 8.695, 6.42], [10.347, 1.604, 8.772], [0.586, 2.57, 6.145], [9.03, 4.793, 11.254], [6.732, 8.081, 6.285], [9.336, 9.712, 10.322], [4.286, 7.994, 9.894], [8.526, 8.888, 21.966], [5.027, 6.165, 22.166], [1.527, 7.639, 23.551], [6.72, 4.407, 20.008], [3.268, 1.243, 23.975], [10.273, -0.198, 22.445], [5.02, 3.635, 21.969], [10.273, 5.051, 22.452], [8.544, 9.892, 18.24], [5.029, 7.638, 23.556], [3.326, 4.849, 20.38], [3.051, 7.452, 19.713], [6.774, -0.199, 22.452], [6.446, 6.602, 16.622], [6.772, 1.24, 23.98], [3.448, 9.938, 20.143], [-0.223, 8.934, 23.918], [1.524, 6.164, 22.164], [6.172, 3.473, 15.48], [8.668, 3.532, 19.776], [1.523, 0.915, 22.159], [6.767, 9.996, 20.318], [8.521, 2.387, 23.556], [-0.163, 6.344, 18.714], [1.64, 5.186, 18.475], [6.758, 0.723, 16.355], [6.747, 0.4, 18.292], [1.409, -0.012, 18.586], [1.521, 2.387, 23.553], [6.78, 8.934, 23.929], [8.606, 7.317, 18.297], [5.072, 6.63, 18.865], [3.276, 6.495, 23.975], [2.982, 2.337, 19.833], [5.206, 1.649, 18.812], [4.813, 3.429, 19.743], [10.009, 0.755, 18.498], [4.924, 7.898, 16.656], [10.273, 1.24, 23.976], [3.274, 5.052, 22.45], [8.526, 6.165, 22.164], [3.234, 0.809, 18.464], [1.549, 3.723, 19.89], [8.523, 0.918, 22.163], [1.46, 8.782, 19.74], [10.28, 7.519, 20.313], [3.279, 8.937, 23.927], [-0.222, 6.492, 23.98], [2.456, 1.952, 16.945], [8.508, 8.663, 19.894], [5.032, 8.885, 21.97], [5.024, 0.914, 22.166], [8.109, 1.836, 18.936], [8.528, 7.638, 23.553], [6.774, 5.05, 22.454], [0.016, 2.513, 19.402], [10.276, 4.849, 20.351], [3.274, -0.199, 22.449], [6.764, 3.683, 23.93], [1.53, 8.886, 21.966], [5.793, 9.02, 18.187], [5.021, 2.389, 23.555], [4.498, 1.233, 14.785], [10.143, -0.402, 20.314], [5.063, 8.364, 19.965], [8.515, 3.637, 21.972], [6.778, 6.491, 23.981], [1.521, 3.636, 21.97], [7.026, 6.095, 18.493], [10.266, 3.683, 23.926], [3.27, 3.686, 23.927], [3.86, 9.98, 17.045], [8.906, 9.438, 14.603], [6.165, 1.808, 15.111], [6.936, 7.346, 20.202], [6.895, 4.813, 11.932], [3.76, 4.219, 15.466], [10.313, 1.094, 16.569], [8.702, 4.803, 18.262], [7.943, 5.289, 14.964], [0.913, 7.836, 18.092], [3.747, -0.265, 15.281], [4.275, 4.376, 18.135], [4.589, 8.76, 14.877], [3.379, 6.75, 16.943], [3.355, 5.966, 18.563], [1.317, 1.338, 15.743], [2.023, -0.113, 14.99], [7.102, 1.452, 13.65], [10.36, 0.92, 12.472]]}, "run_times": ["melt and quench of 2 cells with the learned potential PET-MAD, 64 runs (162 atoms): 2,270 to 5,699 s each on 4 vCPUs (AMD EPYC, Intel Xeon).", "r²SCAN relaxation, 128 runs (162 atoms): 89 to 699 s each on 16 vCPUs (AMD EPYC, Intel Xeon).", "HSE06 single point, 4 runs (162 atoms): 408 to 1,136 s each on 16 vCPUs (AMD EPYC, Intel Xeon)."]}